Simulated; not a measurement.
{"formula": "Sc2MnAl3", "space_group": "R-3m", "property": "electric field gradients and quadrupole couplings", "method": {"name": "r²SCAN", "program": "dft", "known_error": "In our tests on 74 crystals, none a known magnet or with a U, 83 quadrupole couplings lay typically 10% from the measured ones, but small ones can be far off, and in four salts with nearly degenerate d orbitals Fe's Mössbauer splittings were mostly 1.6 to 3 times too large."}, "notes": ["The gradients are for atoms at rest. Vzz is the tensor's principal value of largest size. A coupling is the size of eQVzz/h, for the isotope's tabulated quadrupole moment Q (Stone, IAEA, INDC(NDS)-0833, 2021).", "The remaining notes are on the crystal's structure and ground state.", "r²SCAN can give a metal moments that are too large, or that the real one lacks, and can choose the wrong order."], "caution": "Some of these results are doubtful; see the notes after them.", "structure": {"cell": {"a": 5.365, "c": 12.798}, "sites": [["Sc", "6c", 0, 0, 0.3733], ["Mn", "3a", 0, 0, 0], ["Al", "9d", 0.5, 0, 0.5]], "relaxed_in": "r²SCAN", "starting_structure": "a calculated one, made by putting other elements into a structure from the Materials Project or the Crystallography Open Database and relaxing it with the learned potential PET-OMat"}, "values": {"sites": {"Sc": {"Vzz_1e21_V_per_m2": 1.53, "asymmetry": 0.31, "isotope": "45Sc", "quadrupole_coupling_size_MHz": 8.15, "highest_NQR_line_MHz": 1.73}, "Mn": {"Vzz_1e21_V_per_m2": -0.84, "asymmetry": 0.35, "isotope": "55Mn", "quadrupole_coupling_size_MHz": 6.71, "highest_NQR_line_MHz": 1.97}, "Al": {"Vzz_1e21_V_per_m2": -1.9, "asymmetry": 0.05, "isotope": "27Al", "quadrupole_coupling_size_MHz": 6.75, "highest_NQR_line_MHz": 2.02}}}, "ground_state": {"method": "r²SCAN", "program": "dft", "energy_above_hull_meV_per_atom": 0, "magnetic_order": "antiferromagnetic", "kind_of_order_is_decided_in_this_method": false}, "notes_on_the_results": {"notes": ["Among the atoms of Al, Vzz lies along 4 different directions.", "By Löwdin's projections, Al's p orbital along the axis of Vzz holds 1.04 electrons, and the two across it 0.82 each on average. These counts move charge from anions to cations, so they compare only between sites with like neighbours, and to about 0.03 electron. In our tests such counts followed large changes of a gradient, but not always those of about 10%.", "At Sc and Mn, a coarser mesh of k-points may change the gradient by up to a quarter, or by 0.04 × 10²¹ V/m² where it is small.", "The gradients are those of the magnetic state, whose order, uneven filling of the orbitals or slight distortion can give a site a gradient or an asymmetry that the structure's symmetry forbids. Where it makes a site's atoms differ, the largest is given. Vzz runs from −1.90 to −1.55 at Al and from +0.71 to +1.53 at Sc. An NQR line leaves out the hyperfine field of that order, which would split it.", "The remaining notes are on the crystal's structure and ground state.", "The magnetic order is undecided, since the lowest states are too close to rank with confidence.", "In its magnetic order, a distortion strains the crystal by up to 0.2% and shifts atoms by up to 0.02 Å, which is averaged out in the structure that is given."]}, "run_times": {"this_property": ["r²SCAN single point with electric field gradients, 2 runs (24 atoms, spin-polarised): 92 s (225 k-points) and 2.3 min (432 k-points) on 16 vCPUs (AMD EPYC).", "r²SCAN single point (24 atoms, 256 k-points, spin-polarised): 1.8 min on 16 vCPUs (AMD EPYC).", "Together these used 90 vCPU-minutes."]}}